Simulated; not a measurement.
{"step": "Ir(C2H4)(Cp)* → Ir(C2H4)* + (Cp)*", "abbreviations": {"Cp": "cyclopentadienyl, C5H5"}, "face": "Ir(111)", "about": "Part of a network of reactions for the thermal atomic layer deposition of Ir on itself. The slab was cut from the crystal at rev-vdW-DF2's lattice (a = 3.859 Å), and is 11.1 Å thick, with its lowest 67% of atoms held. In rev-vdW-DF2's tests of this slab with Cl, CO and an adatom, a finer k-mesh than the energies' moved an energy of adsorption by up to 0.02 eV (1.0%), a wider cell (where the site was the same) by 0.05 eV (2.3%), and more held layers by 0.06 eV (2.9%), where the percentages are of those energies' mean size.", "method": "Plane-wave PAW DFT in our DFT code. rev-vdW-DF2 made the structures and vibrations, from starts that learned potentials proposed, and r²SCAN+rVV10, optB88-vdW and RPBE are single points on those structures. optB88-vdW is close kin to rev-vdW-DF2, so their agreement shows little, and RPBE has no dispersion, so it binds large fragments too weakly. A star marks what is adsorbed. Each fragment is alone in its cell on a clean face, where a film that grows is crowded and rough. Energies are electronic, with no zero-point energy unless they say so. The slab is Ir96, with its lowest 64 atoms held, in a cell of 1.03 nm² by 30 Å, with a dipole correction. Its k-mesh is 2×2 shifted for structures and 3×3 shifted for energies, which are extrapolated from a Gaussian smearing of 0.2 eV. Each energy had a search for lower electronic states. rev-vdW-DF2's also tested for a magnet, and the other methods have spin only where it found one. Wavenumbers are with the slab held still, so by the reduced mass the stretch of a bond to one of its atoms is too low, by up to about half where that atom is much the lighter. Reactants and products are each at their lowest found, and apart, from runs that aren't among those timed here. Atoms count as bonded within 1.22 times the sum of their covalent radii plus 0.1 Å, and hollows of different stacking aren't told apart.", "search": "The learned potential PET-MAD began 32 scans, and refined the lowest, which it also tried at 24 other places. Another learned potential climbed from 32 copies of the lowest tops. A second search began from a low pose of Ir(C2H4)(Cp)* that DFT had relaxed. DFT tried 3 of the lowest paths, and a lower one may exist. Moves between sites and conformers are taken to be faster than the step. One calculator jumped between all these structures, which is the likely cause of any warning on its trajectory's energy.", "known_errors": ["Against 15 barriers of small molecules on Ru, Rh, Ir and NiAl, derived from measurements (three are those of functionals that match molecular beams, one of them RPBE), the mean absolute error was 0.41 eV (46% of the mean size) in rev-vdW-DF2, 0.50 (55%) in r²SCAN+rVV10, 0.35 (39%) in optB88-vdW and 0.16 (18%) in RPBE. On average rev-vdW-DF2 put the 7 from the gas 0.56 eV (77%) too low, the 5 splittings on the surface 0.29 eV (31%) too low and the 3 recombinations 0.28 eV (22%) too high. In rev-vdW-DF2, 29 differences between them of over 0.2 eV (0.87 on average) were 58% off, and 86% had the right sign. So rev-vdW-DF2 missed our pass mark (0.2 eV and 25%, with differences under 50% off and 85% right in sign). RPBE met it. Trends between faces are barely tested. No measured case had a halogen, a precursor or a large ligand, or was on Mo or a silicide.", "In all 26 whole reactions that were checked against tabulated enthalpies (of metal halides, carbonyls and RuO₄), all four methods put the way from the gaseous precursor to the film too far uphill, by a mean 1.6 to 1.9 eV a molecule (47% to 57% of the mean size). Their spread doesn't show this error, and how it's shared among the steps is unknown.", "A random 162 steps were searched again on PET-MAD alone, about three times as hard and from another seed. In rev-vdW-DF2 its top was over 0.1 eV lower (about 14% of a typical barrier) in 24, and that much higher in 11. Only 10 of the lower ones were converged saddles that lead to the products, and those were at most 0.5 eV lower.", "As a test of the program alone, VASP made r²SCAN+rVV10 single points on the same structures for 1099 steps of smaller fragments without spin. Its barriers differed from our DFT code's by a mean 0.004 eV (0.6% of their mean size), and by at most 0.03."], "outcome": "The top is a saddle that was converged on DFT's forces, with a negative curvature along its mode. DFT relaxations from its two sides gave the structures before and after it. Those could stop at 0.05 eV/Å, so either may be a shelf and no true minimum.", "top_above_the_reactants_eV": {"rev-vdW-DF2": 0.35, "r²SCAN+rVV10": 0.38, "optB88-vdW": 0.35, "RPBE": 0.32, "range": "0.06 eV, 17% of their mean size (0.03 eV without RPBE)"}, "reaction_energy_eV": {"rev-vdW-DF2": -0.39, "r²SCAN+rVV10": -0.41, "optB88-vdW": -0.38, "RPBE": -0.57, "range": "0.19 eV, 43% of their mean size (0.03 eV without RPBE)", "signs": "agree"}, "rates": {"about": "By transition-state theory, at kT/h over the highest in free energy of the top and the two sides, with no tunnelling, diffusion or count of equivalent paths. Where two fragments meet, a constant is per site, and is to be multiplied by both coverages. The adsorbate's atoms vibrate harmonically on a rigid slab, with imaginary modes and those under 50 cm⁻¹ raised to that, which understates the entropy of what is loosely bound.", "°C": [200, 300, 400], "forward": {"rev-vdW-DF2_zero_point_change_to_the_top_eV": -0.05, "rev-vdW-DF2_prefactor_over_the_top_at_300_°C_per_s": "7.3e+12", "log10_rate_constant_per_s": {"rev-vdW-DF2": [9.5, 10.2, 10.6], "r²SCAN+rVV10": [9.2, 9.9, 10.4], "optB88-vdW": [9.5, 10.2, 10.6], "RPBE": [9.8, 10.4, 10.8], "range": [0.6, 0.5, 0.4], "range_without_RPBE": [0.3, 0.3, 0.2]}}, "backward": {"rev-vdW-DF2_zero_point_change_to_the_top_eV": -0.05, "rev-vdW-DF2_prefactor_over_the_top_at_300_°C_per_s": "2.3e+12", "log10_rate_constant_per_s": {"rev-vdW-DF2": [5.0, 6.3, 7.2], "r²SCAN+rVV10": [4.4, 5.8, 6.8], "optB88-vdW": [5.0, 6.3, 7.3], "RPBE": [3.4, 5.0, 6.1], "range": [1.6, 1.3, 1.2], "range_without_RPBE": [0.6, 0.5, 0.5]}}}, "in_rev-vdW-DF2": {"apart": {"Ir(C2H4)(Cp)*": "Ir to 3 Ir; C to 1 Ir (×4)", "Ir(C2H4)*": "Ir to 3 Ir", "(Cp)*": "C to 1 Ir (×5)"}, "along_the_path": {"before": {"eV_against_the_top_on_the_structures_mesh": -0.35, "parting_Ir1–C14_Å": 2.1, "bonded": "Ir to 3 Ir; C to 1 Ir (×4)"}, "top": {"eV_against_the_top_on_the_structures_mesh": 0.0, "parting_Ir1–C14_Å": 2.39, "bonded": "Ir to 3 Ir; C to 1 Ir (×4)"}, "after": {"eV_against_the_top_on_the_structures_mesh": -0.3, "parting_Ir1–C14_Å": 2.89, "bonded": "Ir to 3 Ir; C to 1 Ir (×5)"}}, "at_the_top": {"bonds_to_the_slab_Å": {"Ir1–Ir(s)": [2.46, 2.49, 2.77], "C8–Ir(s)": [2.21], "C10–Ir(s)": [2.12], "C12–Ir(s)": [2.15], "C16–Ir(s)": [2.2]}, "own_bonds_Å": {"Ir1–C2": 2.1, "Ir1–C5": 2.14, "C2–C5": 1.43, "C8–C10": 1.49, "C10–C12": 1.5, "Ir1–C14": 2.39, "C12–C14": 1.47, "C8–C16": 1.44, "C14–C16": 1.49}, "bader_charge_e": -0.11, "bader_charges_e": {"Ir1": 0.21, "C2": -0.11, "C5": -0.16, "C8": -0.09, "C10": -0.08, "C12": -0.08, "C14": -0.14, "C16": -0.07}, "work_function_eV": {"clean": 5.75, "with_it": 4.32}, "d_band_centre_of_the_bonded_atoms_when_clean_eV": -2.13, "largest_move_of_a_slab_atom_Å": 0.22, "wavenumbers_cm-1": "236i 44 76 108 126 132 158 164 181 263 369 402 421 453 496 604 664 675 744 768 782 824 829 860 898 911 920 932 941 946 949 1022 1033 1164 1179 1189 1223 1237 1307 1319 1399 1448 2948 2997 3002 3007 3050 3056 3069 3088 3091", "structure_Å": "Ir1 0.00 0.00 1.98; C2 1.20 1.07 3.34; H3 2.23 0.72 3.33; H4 1.09 2.15 3.16; C5 0.20 0.37 4.08; H6 -0.67 0.90 4.48; H7 0.48 -0.53 4.64; C8 -1.90 -4.12 2.17; H9 -1.81 -5.15 2.50; C10 -3.22 -3.43 2.09; H11 -4.03 -3.82 2.72; C12 -2.90 -1.97 2.19; H13 -3.64 -1.30 2.65; C14 -1.48 -1.81 2.51; H15 -1.29 -1.27 3.46; C16 -0.85 -3.14 2.32; H17 0.13 -3.37 2.74; Ir(s) -1.04 1.10 0.04; Ir(s) 0.49 -1.42 -0.01; Ir(s) 1.73 0.99 0.05; Ir(s) -0.96 -3.74 0.20; Ir(s) -3.74 -3.72 0.05; Ir(s) -2.38 -1.31 0.21"}}, "doubts": ["Some of these results are doubtful; see the notes after them."], "notes_on_the_results": {"doubts": ["Ir(C2H4)(Cp)* has a ring that lies on the slab, and holds its Ir by only one carbon, so it's well on the way to splitting."]}, "run_times": ["a search for a fragment's poses with the learned potential PET-MAD (113 atoms): 1,219 s on 16 vCPUs (AMD EPYC).", "a search for a step's saddles with the learned potential PET-MAD, 3 runs (113 atoms): 1,873 to 3,199 s each on 16 vCPUs (AMD EPYC).", "rev-vdW-DF2 search for a saddle and its ends in our DFT code, with the learned potential PET-MAD choosing the steps, 3 runs (113 atoms): 1,313 to 1,980 s each on 16 vCPUs (AMD EPYC, Intel Xeon).", "rev-vdW-DF2 relaxation of a slab in our DFT code (96 atoms): 58 s on 16 vCPUs (AMD EPYC).", "rev-vdW-DF2 single point on a slab in our DFT code, with a search for lower electronic states, 3 runs (96 to 113 atoms): 37 to 1,121 s each on 16 vCPUs (AMD EPYC, Intel Xeon).", "r²SCAN+rVV10 single point on a slab in our DFT code, with a search for lower electronic states, 2 runs (96 to 113 atoms): 276 to 1,026 s each on 16 vCPUs (AMD EPYC, Intel Xeon).", "optB88-vdW single point on a slab in our DFT code, with a search for lower electronic states, 2 runs (96 to 113 atoms): 70 to 95 s each on 16 vCPUs (AMD EPYC).", "RPBE single point on a slab in our DFT code, with a search for lower electronic states, 2 runs (96 to 113 atoms): 52 to 150 s each on 16 vCPUs (AMD EPYC, Intel Xeon).", "searches for saddles and their ends with a learned potential, and not DFT (113 atoms): 40 s on one shared H100.", "rev-vdW-DF2 force constants of an adsorbate by finite differences in our DFT code, 3 runs (113 atoms): 971 to 4,071 s each on 16 vCPUs (AMD EPYC, Intel Xeon)."]}